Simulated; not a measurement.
{"formula": "SiC", "space_group": "P3m1", "property": "surface energy and band edges", "of": {"face": "(0 0 0 1)", "terminations": ["C, with Si at 0.62 Å beneath it as cut", "Si, with C at 0.63 Å beneath it as cut"], "pattern": "2 of 2 that end so"}, "method": {"name": "r²SCAN on a slab", "program": "dft"}, "notes": ["The cut breaks 12.2 Si–C (1.89 Å) bonds per nm², for the two new faces together.", "The slab's two sides differ, so its energy and stress are their means, and any pair of numbers is in the order of the terminations.", "The slab is bare and stoichiometric. A learned potential (PET-OMat) chose its cut.", "The remaining notes are on the crystal's structure and ground state.", "The gap in r²SCAN is typically 20 to 30% too narrow, by our tests."], "caution": "Some of these results are doubtful; see the notes after them.", "structure": {"cell": {"a": 3.078, "c": 25.182}, "sites": [["Si", "1a", 0, 0, 0], ["Si", "1a", 0, 0, 0.2001], ["Si", "1a", 0, 0, 0.4001], ["Si", "1a", 0, 0, 0.6002], ["Si", "1b", "1/3", "2/3", 0.1001], ["Si", "1b", "1/3", "2/3", 0.5002], ["Si", "1b", "1/3", "2/3", 0.8001], ["Si", "1c", "2/3", "1/3", 0.3001], ["Si", "1c", "2/3", "1/3", 0.7], ["Si", "1c", "2/3", "1/3", 0.9001], ["C", "1a", 0, 0, 0.075], ["C", "1a", 0, 0, 0.275], ["C", "1a", 0, 0, 0.4751], ["C", "1a", 0, 0, 0.6752], ["C", "1b", "1/3", "2/3", 0.1753], ["C", "1b", "1/3", "2/3", 0.5754], ["C", "1b", "1/3", "2/3", 0.8753], ["C", "1c", "2/3", "1/3", 0.3753], ["C", "1c", "2/3", "1/3", 0.775], ["C", "1c", "2/3", "1/3", 0.9751]], "relaxed_in": "r²SCAN", "starting_structure": "a measured one from the Crystallography Open Database", "slab": {"atoms": 40, "thickness_A": 50.4, "surface_cell": {"a": 3.08, "b": 3.08, "gamma": 120.0}}}, "values": {"mean_surface_energy_J_per_m2": null, "ionisation_energy_eV": null, "electron_affinity_eV": null}, "ground_state": {"method": "r²SCAN", "program": "dft", "energy_above_hull_meV_per_atom": 0, "magnetic_order": "none"}, "notes_on_the_results": {"notes": ["As cut, the slab has an electric field inside, from a polar cut or from charge that passes between its sides, and it wasn't relaxed. Another termination of this face needn't have one. Such a field tilts a slab's levels, and makes its energy depend on its thickness. So its figures are unreliable, and none is given as a value."], "on_the_method": {"known_error": "None applies, since it gives no value."}}, "run_times": {"this_property": ["The learned potential PET-OMat, first guess at the structure, which DFT may not use (20 atoms): 12 s on 4 vCPUs (AMD EPYC).", "The learned potential PET-OMat, screening and relaxations of candidate slabs, 5 runs: from 54 s (at most 128 atoms, 1 face) to 3.9 min (at most 200 atoms, 7 faces) on 16 vCPUs (AMD EPYC), summing to 11 min.", "r²SCAN relaxation in a fixed cell, 5 runs (cell with vacuum): from 23 s (140 atoms, 4 k-points, 5 steps) to 2.5 min (220 atoms, 5 k-points, 4 steps) on 16 vCPUs, summing to 7.8 min.", "r²SCAN single point, 15 runs: from 12 s (80 atoms, 7 k-points, cell with vacuum) to 5.3 min (120 atoms, 54 k-points, cell with vacuum) on 16 vCPUs, summing to 18 min.", "r²SCAN single point, 6 runs: from 10 s (20 atoms, 49 k-points) to 68 s (20 atoms, 264 k-points) on 4 vCPUs (Intel Xeon), summing to 3.8 min.", "r²SCAN single point with band energies (220 atoms, 12 k-points, bands at 14 k-points, cell with vacuum): 10 min on 16 vCPUs (Intel Xeon).", "r²SCAN single point with band energies, 2 runs (20 atoms, bands at 1 k-point): 9 s (49 k-points) and 12 s (64 k-points) on 4 vCPUs (Intel Xeon).", "HSE06 single point, 3 runs: from 28 s (20 atoms, 64 k-points) to 4.9 min (80 atoms, 7 k-points, cell with vacuum) on 16 vCPUs, summing to 8.4 min.", "Together these used 15 vCPU-hours.", "These runs were for 5 cuts of its faces together."]}}